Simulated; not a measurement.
{"formula": "CoNi12Al3", "space_group": "P4/mmm", "property": "electric field gradients and quadrupole couplings", "method": {"name": "r²SCAN", "program": "our DFT code", "known_error": "In our tests on 74 crystals, none a known magnet or with a U, 83 quadrupole couplings lay typically 10% from the measured ones, but small ones can be far off, and in four salts with nearly degenerate d orbitals Fe's Mössbauer splittings were mostly 1.6 to 3 times too large."}, "notes": ["The gradients are for atoms at rest. Vzz is the tensor's principal value of largest size. A coupling is the size of eQVzz/h, for the isotope's tabulated quadrupole moment Q (Stone, IAEA, INDC(NDS)-0833, 2021). A site's number counts its element's sites in the structure's order.", "The gradients are those of the magnetic state, whose order, uneven filling of the orbitals or slight distortion can give a site a gradient or an asymmetry that the structure's symmetry forbids. Where it makes a site's atoms differ, the largest is given. An NQR line leaves out the hyperfine field of that order, which would split it.", "The remaining notes are on the crystal's structure and ground state.", "r²SCAN puts the magnetic metals Cr, Fe and Co too low in energy beside many of their compounds, so one that has been made can seem unstable, most of all where that element is among its competing phases.", "r²SCAN can give a metal moments that are too large, or that the real one lacks, and can choose the wrong order."], "caution": "Some of these results are doubtful; see the notes after them.", "values": {"sites": {"Co": {"Vzz_1e21_V_per_m2": -3.69, "asymmetry": 0.0, "isotope": "59Co", "quadrupole_coupling_size_MHz": 37.5, "highest_NQR_line_MHz": 8.04}, "Ni1": {"Vzz_1e21_V_per_m2": -1.29, "asymmetry": 0.0, "isotope": "61Ni", "quadrupole_coupling_size_MHz": 5.04, "highest_NQR_line_MHz": 2.52}, "Ni2": {"Vzz_1e21_V_per_m2": -1.52, "asymmetry": 0.0, "isotope": "61Ni", "quadrupole_coupling_size_MHz": 5.94, "highest_NQR_line_MHz": 2.97}, "Ni3": {"Vzz_1e21_V_per_m2": -1.42, "asymmetry": 0.0, "isotope": "61Ni", "quadrupole_coupling_size_MHz": 5.56, "highest_NQR_line_MHz": 2.78}, "Ni4": {"Vzz_1e21_V_per_m2": 0.31, "asymmetry": 0.39, "isotope": "61Ni", "quadrupole_coupling_size_MHz": 1.2, "highest_NQR_line_MHz": 0.615}, "Ni5": {"Vzz_1e21_V_per_m2": -1.56, "asymmetry": 0.28, "isotope": "61Ni", "quadrupole_coupling_size_MHz": 6.11, "highest_NQR_line_MHz": 3.1}, "Al1": {"Vzz_1e21_V_per_m2": -0.02}, "Al2": {"Vzz_1e21_V_per_m2": -0.05, "asymmetry": 0.0, "Vzz_axis": "along c", "isotope": "27Al", "quadrupole_coupling_size_MHz": 0.162, "highest_NQR_line_MHz": 0.049}}}, "structure": {"cell": {"a": 3.51, "c": 14.123}, "sites": [["Co", "1a", 0, 0, 0], ["Ni", "1c", 0.5, 0.5, 0], ["Ni", "1d", 0.5, 0.5, 0.5], ["Ni", "2h", 0.5, 0.5, 0.2486], ["Ni", "4i", 0, 0.5, 0.1223], ["Ni", "4i", 0, 0.5, 0.3744], ["Al", "1b", 0, 0, 0.5], ["Al", "2g", 0, 0, 0.25]], "relaxed_in": "r²SCAN", "starting_structure": "a calculated one from the Alexandria database"}, "ground_state": {"method": "r²SCAN", "program": "our DFT code", "energy_above_hull_meV_per_atom": 6, "magnetic_order": "ferromagnetic"}, "notes_on_the_results": {"notes": ["At Al1, a coarser mesh of k-points changes the gradient by 38%.", "By Löwdin's projections, Al1's p orbital along the axis of Vzz holds 0.85 electrons, and the two across it 0.84 each on average; Al2's p orbital along the axis of Vzz holds 0.88 electrons, and the two across it 0.85 each on average. These counts move charge from anions to cations, so they compare only between sites with like neighbours, and to about 0.03 electron. In our tests an imbalance of under 0.2 electron followed the gradient poorly.", "The gradient at Ni1, Ni2, Ni3, Ni4 and Ni5 is less sure than the known error says. In our repeats of gradients over 0.3 × 10²¹ V/m² that passed our other checks, our DFT code's and VASP's sizes differed by over a quarter at 17 of 48 sites of Ni and 12 of 44 of Ir, against 4% of all others.", "At Co, Ni1, Ni2, Ni3, Ni4 and Ni5, a coarser mesh of k-points may change the gradient by up to a quarter, or by 0.04 × 10²¹ V/m² where it is small.", "At Al1 the asymmetry comes out as 0.00, with Vzz along c, and 27Al's coupling and highest NQR line as 0.074 and 0.022 MHz. Only Vzz is given as a value, and it shows only that the gradient is near zero, since in a metal so small a one may be mostly the k-mesh's noise."]}, "run_times": {"this_property": ["Our DFT code, r²SCAN single point with electric field gradients, 2 runs (16 atoms, spin-polarised): 53 s (512 k-points) and 2.1 min (1,014 k-points) on 16 vCPUs.", "Our DFT code, r²SCAN single point (16 atoms, 1,176 k-points, spin-polarised): 1.8 min on 16 vCPUs (AMD EPYC).", "Together these used 76 vCPU-minutes."]}}